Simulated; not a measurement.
{"what": "The least recoil energy that knocks Cl off a surface, as in sputtering and in the ion step of plasma atomic layer etching", "surface": "a rearranged form of amorphous InGaZnO₄ with OH, then modified (added HCl: 2 in the cell, or 1.7 per nm²)", "kick": "It's given to the Cl atom, along the outward normal.", "series": "Other records change the material, its ending, the modifier, its coverage, the kicked atoms or the angle.", "method": "Born–Oppenheimer molecular dynamics in plane-wave PAW DFT, with r²SCAN in VASP, a cutoff of 400 eV and no dipole correction. It has Γ alone, Gaussian smearing of 0.08 eV, whose free energy it follows, and the PAW files Cl, Ga_d, H, In_d, O and Zn.", "search": "The kicked atoms are given one common velocity, and the rest start still, at 0 K. Velocity Verlet moves them on VASP's forces, with no thermostat and a time step that keeps each move under about 0.1 Å. As bonds stretch, the electrons are solved again from spin-polarised starts, and a lower state is taken. A trial near the threshold then goes back to about where that state became the lower. The energy that it still gains is added to the outward motion of the kicked atoms and their ligands. A trial ends once the leading atom has turned back, or has come clear, with whatever it carries, by 2.5 Å more than the covalent radii's sum and at least 4 Å, or by 0.8 Å less once it's over the whole slab and pulled by under 0.2 eV/Å. One that does neither in 1.6 ps or 700 steps, or that nears the slab's next image, counts as not leaving. One that is clear counts as leaving if it has energy to spare. That is its kinetic energy along the normal, less the binding that remains and the numerical drift of the total energy, of which a hot molecule, or one with atoms that weren't kicked, is charged only its rise's share. The binding comes from the slab and the fragment calculated apart, each neutral and as it stands. Kicks are tried until one that takes it off and one that doesn't lie within 6%. That assumes that a stronger kick never does less, which can fail where the atom runs into others or can take them with it. Where that seemed likely, a weaker kick was tried too.", "limits": "This is one site and one direction, and counts only the first flight. What leaves is taken to be neutral, and the electrons stay in their lowest state that was found. Their total spin is free to change, which a real flight may be too quick for, and would then cost more. There are no vibrations, which would spread the threshold, and no spin–orbit coupling, which would lower it for a heavy open-shell atom. It isn't the ion energy at which sputtering begins, since an ion passes on only part of its energy, and that has to be turned outwards.", "check_against_measurements": "Three thresholds in r²SCAN were checked against electron-beam damage. A threshold's largest part is the energy to free an atom, which was checked by 24 elements' cohesive energies, without zero-point or spin–orbit terms. In r²SCAN those are a mean of 0.36 eV (6%) off, and the differences between elements 0.51 eV (25%), of which 94% have the right sign. The three thresholds meet the marks that were set beforehand, and those differences miss theirs, of 20%. Neither check has a surface of this sort, so it's unchecked.", "slab": "Ga₁₂In₁₂Zn₁₂Cl₂H₁₆O₅₅, over 116 Å². The slab was cut from a glass that the learned potential PET-MAD-S 1.6 quenched from the melt, and that r²SCAN+rVV10 relaxed to zero stress. Its lower part is held, and carries three split water molecules. That potential placed the water, and annealed the slab, and r²SCAN+rVV10 then chose among several forms. This is one patch of 1.2 nm² of one glass, whose sites differ from each other and from other patches'. All that, and any count in its name, describes the surface as it was first made. A further search with nothing added, on learned potentials and then in DFT, found a rearranged form, which is the start here. Its energy against the first, in eV a cell, is -0.44 in r²SCAN+rVV10, -0.20 in RPBE and -0.43 in rev-vdW-DF2. Back bonds broken: 3 Ga–O, 2 In–O and 1 Zn–O. New ones: 2 In–O, 1 Ga–O and 1 Zn–O. A real surface needn't have this form. The modified layer is the lowest, in r²SCAN+rVV10 in our DFT code, of those that learned potentials proposed after 3,771 trial structures. A plasma leaves a layer that is less ordered, and often thicker. Its lattice is r²SCAN+rVV10's, from our DFT code. Its free atoms were relaxed in r²SCAN in VASP, to a largest force of 0.03 eV/Å.", "threshold_in_r²SCAN": {"eV": 5.18, "between_eV": [5.089, 5.369], "found": "where the spare energy vanishes, by interpolation", "the_Cl_leaves_just_above_it_as": "Cl", "ratio_to_the_frozen_removal_energy": 1.13}, "the_kicked_atoms": {"about": "In r²SCAN, before the kick. Bonds are judged by distance, up to 1.25 times the covalent radii's sum, but none is counted between a compound's cations, and only one for an H on a non-metal. Bader's charges scatter by about 0.1 e between like atoms.", "kicked_mass_Da": 35.5, "depth_of_the_Cl_under_the_highest_atom_Å": 0.0, "bonds_to_the_rest_Å": {"Cl–Ga": [2.18]}, "Bader_charges_e": {"the_kicked_Cl": -0.61, "mean_of_the_atoms_that_hold_it": {"Ga": 1.85}}, "the_slab's_gap_on_these_k_points_eV": 1.79}, "frozen_removal_energy": {"about": "The energy to take the kicked atoms far away with every atom frozen, theirs and the slab's, as single points on the r²SCAN structure. The slab and the free atoms are each neutral, and each the lowest that a few starting spins led to. The other methods start from r²SCAN's electronic states, and only rVV10 has long-range dispersion. Nothing relaxes, so it's more than a desorption energy.", "eV": {"r²SCAN": 4.59, "r²SCAN+rVV10": 4.7, "PBEsol": 4.7, "RPBE": 4.16, "HSE06": 4.6}, "the_methods": "agree that it costs energy", "spread_eV": 0.54, "spread_%_of_r²SCAN's": 11.7, "moments_in_r²SCAN_μB": {"free Cl": 1, "the slab that is left": 1.0}}, "trials_in_r²SCAN": [{"kick_eV": 5.089, "outcome": "Cl comes clear, but would fall back", "after_fs": 117, "steps_calculated": 86, "highest_rise_Å": 3.36, "kinetic_energy_along_the_normal_eV": 0.48, "binding_that_remains_eV": 0.53, "spare_eV": -0.11, "gained_by_changes_of_spin_state_eV": 0.03, "drift_of_the_total_energy_%_of_the_kick": 1.3}, {"kick_eV": 5.369, "outcome": "Cl leaves", "after_fs": 102, "steps_calculated": 70, "highest_rise_Å": 3.33, "kinetic_energy_along_the_normal_eV": 0.81, "binding_that_remains_eV": 0.54, "spare_eV": 0.21, "gained_by_changes_of_spin_state_eV": 0.04, "drift_of_the_total_energy_%_of_the_kick": 1.1}, {"kick_eV": 6.73, "outcome": "Cl leaves", "after_fs": 70, "steps_calculated": 49, "highest_rise_Å": 3.16, "kinetic_energy_along_the_normal_eV": 2.34, "binding_that_remains_eV": 0.55, "spare_eV": 1.72, "gained_by_changes_of_spin_state_eV": 0.03, "drift_of_the_total_energy_%_of_the_kick": 0.9}], "the_slowest_flight_that_left": {"about": "In r²SCAN, after the kick of 5.369 eV. The rise, the kinetic energy and the pull are along the normal, for the centre of mass of the kicked atoms with any ligands that hung on them, less any that have broken away. Their moment is that within the PAW spheres, which hold only part of it.", "columns": ["fs", "rise_Å", "kinetic_energy_eV", "the_cell's_potential_energy_eV", "pull_back_eV_per_Å", "moment_μB"], "rows": [[10.3, 0.54, 4.57, 0.78, 2.26, 0.0], [20.8, 1.03, 3.44, 1.82, 2.23, 0.0], [32.8, 1.51, 2.47, 2.69, 1.81, 0.0], [47.8, 2.01, 1.68, 3.42, 1.36, 0.0], [65.8, 2.5, 1.2, 3.92, 0.73, 0.35], [86.8, 3.0, 0.92, 4.23, 0.41, 0.42]], "hardest_pull_eV_per_Å": 2.36, "at_a_rise_of_Å": 0.76, "as_Cl_comes_clear": {"angle_from_the_normal_deg": 23, "kinetic_energy_of_its_sideways_motion_eV": 0.14, "kinetic_energy_of_the_slab_eV": 0.12, "largest_move_of_an_atom_of_the_slab_Å": 1.04}}, "least_energy_of_a_particle_that_could_give_the_kick": {"about": "By the kinematics of one elastic head-on collision, from the r²SCAN threshold. They hold only for one direct hit from behind the atom, as by an electron that has crossed a thin foil, and aren't thresholds for a plasma's ions.", "an_ion_eV": {"He": 14.2, "Ne": 5.61, "Ar": 5.2, "Kr": 6.2, "Xe": 7.74}, "an_electron_keV": 77.8}, "tests_of_the_method": {"The frozen removal energy in r²SCAN on a shifted 2×2 mesh": {"eV": 4.66, "difference_eV": 0.07, "difference_%": 1.5}}, "structure": {"about": "In Å, with atoms counted from 0.", "cell": [[10.829, 0.0, 0.0], [0.318, 10.751, 0.0], [0.0, 0.0, 26.1]], "symbols": ["O", "O", "Zn", "Zn", "O", "In", "In", "O", "O", "O", "Zn", "O", "O", "In", "Ga", "Ga", "O", "O", "O", "O", "O", "Zn", "O", "In", "In", "O", "O", "O", "O", "In", "O", "In", "Zn", "O", "Ga", "Zn", "In", "O", "Zn", "O", "O", "H", "H", "O", "H", "H", "O", "H", "H", "In", "O", "O", "O", "O", "Ga", "O", "O", "Zn", "O", "O", "Ga", "O", "O", "O", "O", "Ga", "Ga", "In", "Zn", "O", "Zn", "In", "In", "Ga", "O", "O", "O", "O", "Ga", "O", "O", "Zn", "O", "Zn", "O", "O", "O", "O", "O", "Ga", "O", "Ga", "Ga", "O", "O", "O", "O", "H", "H", "H", "H", "H", "H", "H", "Cl", "H", "H", "H", "Cl"], "positions": [[8.868, 9.608, 3.05], [4.489, 2.702, 5.114], [3.717, 7.121, 3.902], [6.086, 3.032, 4.03], [6.423, 4.947, 3.963], [3.377, 4.463, 5.578], [2.622, 1.39, 5.402], [1.716, 3.176, 5.243], [3.888, 10.652, 4.162], [0.259, 7.92, 5.051], [0.766, 6.134, 4.088], [2.601, 5.678, 4.016], [10.501, 5.272, 5.447], [7.698, 0.346, 4.124], [4.83, 9.322, 5.173], [9.493, 8.29, 4.071], [5.386, 7.717, 4.442], [3.435, 8.628, 6.243], [8.09, 4.944, 6.619], [6.345, 10.305, 5.376], [8.415, 7.617, 5.45], [1.709, 9.127, 5.236], [9.246, 10.39, 5.787], [6.727, 6.307, 5.645], [10.23, 7.105, 6.838], [7.258, 2.042, 5.269], [2.184, 5.177, 7.183], [3.678, 0.929, 7.12], [9.913, 2.411, 6.734], [0.573, 3.853, 6.89], [4.987, 5.459, 6.582], [7.68, 9.351, 6.783], [4.381, 7.154, 7.381], [0.994, 0.127, 5.881], [10.218, 0.599, 6.681], [8.079, 2.971, 6.749], [5.629, 1.426, 6.6], [6.286, 7.765, 7.385], [2.419, 8.978, 7.968], [6.467, 2.804, 7.964], [10.09, 6.826, 2.95], [9.985, 6.903, 2.0], [9.552, 5.044, 5.396], [6.706, 1.677, 2.732], [6.159, 1.301, 2.038], [6.772, 5.285, 3.134], [2.513, 8.651, 3.381], [1.832, 8.44, 2.737], [3.297, 10.146, 3.561], [2.307, 5.442, 9.23], [0.57, 8.477, 7.838], [3.358, 7.398, 8.964], [10.441, 5.424, 8.213], [7.19, 5.722, 9.272], [10.313, 9.267, 9.128], [8.792, 8.282, 8.449], [6.666, 0.143, 8.027], [5.849, 4.64, 8.236], [2.469, 10.36, 9.221], [1.456, 2.34, 8.176], [2.815, 1.21, 8.722], [9.875, 0.289, 8.554], [4.328, 4.656, 9.61], [3.391, 1.855, 10.367], [8.866, 3.015, 9.349], [8.865, 4.891, 9.04], [7.141, 7.545, 9.038], [7.372, 1.478, 9.453], [4.271, 8.199, 10.506], [4.826, 6.333, 11.568], [9.46, 0.697, 12.123], [1.882, 2.533, 11.976], [10.715, 2.131, 9.473], [4.566, 3.2, 10.711], [7.166, 5.172, 12.658], [8.266, 8.128, 12.031], [0.402, 1.134, 11.248], [10.26, 6.518, 12.923], [7.191, 3.254, 12.51], [7.942, 0.136, 11.003], [1.125, 3.936, 10.478], [10.246, 8.437, 12.524], [8.879, 2.551, 12.633], [1.756, 10.135, 11.014], [3.709, 3.738, 12.34], [6.325, 2.737, 10.973], [6.169, 8.573, 10.193], [9.378, 5.311, 10.824], [11.041, 8.902, 10.767], [8.568, 6.34, 12.125], [0.428, 3.897, 12.991], [7.115, 9.485, 11.522], [0.252, 5.279, 11.631], [10.292, 10.125, 13.444], [5.783, 10.0, 12.645], [2.907, -1.607, 11.802], [1.562, 6.474, 10.956], [1.196, 7.382, 10.804], [5.947, 10.808, 13.148], [4.71, 5.705, 10.775], [9.651, 3.128, 12.841], [11.113, 10.372, 13.895], [6.3, 5.571, 12.389], [3.876, 9.648, 12.33], [6.025, 2.554, 14.218], [0.522, 4.224, 13.896], [4.163, 3.388, 13.131], [4.087, 6.098, 12.154], [2.277, 1.093, 13.877]], "held_atoms": [0, 1, 2, 3, 4, 5, 6, 7, 8, 9, 10, 11, 12, 13, 14, 15, 16, 17, 18, 19, 20, 21, 22, 23, 24, 25, 26, 27, 28, 29, 30, 31, 32, 33, 34, 35, 36, 37, 38, 39, 40, 41, 42, 43, 44, 45, 46, 47, 48], "kicked_atoms": [104], "direction_of_the_kick": [0, 0, 1], "moves_of_over_0.2_Å_by_the_end_of_the_trial_at_5.369_eV": {"O 74": [-0.02, 0.02, 0.21], "Ga 78": [-0.08, 0.0, 0.32], "O 82": [-0.11, -0.08, 0.33], "O 85": [-0.05, -0.11, 0.32], "H 98": [0.04, -0.93, 0.46], "H 100": [-0.1, -0.07, 0.29], "Cl 104": [0.52, 0.42, 3.33], "H 106": [-0.2, -0.04, 0.14]}}, "run_times": ["r²SCAN relaxation in VASP (109 atoms): 1,545 s on 32 vCPUs (AMD EPYC).", "single point in VASP (r²SCAN), 7 runs (108 to 109 atoms): 134 to 528 s each on 32 vCPUs (AMD EPYC, Intel Xeon).", "single points of a free atom or molecule in VASP, in several spin states (r²SCAN) (1 atoms): 31 s on 16 vCPUs (AMD EPYC).", "a leg of a r²SCAN trajectory in VASP, 5 runs (109 atoms): 693 to 4,600 s each on 32 vCPUs (AMD EPYC, Intel Xeon).", "single points in VASP (r²SCAN, r²SCAN+rVV10, PBEsol, RPBE), 2 runs (108 to 109 atoms): 199 to 367 s each on 32 vCPUs (AMD EPYC, Intel Xeon).", "single points of a free atom or molecule in VASP, in several spin states (r²SCAN, r²SCAN+rVV10, PBEsol, RPBE) (1 atoms): 41 s on 16 vCPUs (AMD EPYC).", "r²SCAN single point in VASP, with Bader's charges by critic2 (109 atoms): 138 s on 32 vCPUs (AMD EPYC).", "single points in VASP (r²SCAN, HSE06), 2 runs (108 to 109 atoms): 657 to 1,042 s each on 32 vCPUs (AMD EPYC).", "single points of a free atom or molecule in VASP, in several spin states (r²SCAN, HSE06) (1 atoms): 42 s on 16 vCPUs (Intel Xeon)."]}